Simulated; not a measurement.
{"formula": "Ca3SiO", "space_group": "Pm-3m", "property": "band gap", "method": {"name": "HSE06, without phonons or spin–orbit coupling, but for the values that name the coupling", "program": "dft"}, "notes": ["The change that spin–orbit coupling makes to the gap is from HSE06 made self-consistent with it."], "structure": {"cell": {"a": 4.696}, "sites": [["Ca", "3c", 0, 0.5, 0.5], ["Si", "1a", 0, 0, 0], ["O", "1b", 0.5, 0.5, 0.5]], "relaxed_in": "r²SCAN", "starting_structure": "a calculated one from the Open Quantum Materials Database"}, "values": {"band_gap_eV": 0.46, "gap_type": "direct", "valence_top_at": "Γ", "conduction_bottom_at": "Γ", "least_direct_gap_eV": 0.46, "band_gap_with_spin_orbit_eV": 0.44, "least_direct_gap_with_spin_orbit_eV": 0.44}, "measured": ["Measured on Ca3SiO (Pnma): band gap 0.87 eV (powder, diffuse reflectance)."], "ground_state": {"method": "r²SCAN", "program": "dft", "energy_above_hull_meV_per_atom": 0, "band_gap_eV": 0.18, "magnetic_order": "none"}, "notes_on_the_results": {"on_the_method": {"known_error": "In our tests on 27 semiconductors to which it gave under 1 eV, HSE06 missed the measured gap by 0.2 eV on average."}}, "run_times": {"this_property": ["HSE06 single point (5 atoms, 128 k-points): 7 s on 16 vCPUs (AMD EPYC).", "HSE06 single point with band energies (5 atoms, 128 k-points, bands at 2 k-points): 10 s on 16 vCPUs (AMD EPYC).", "r²SCAN+SOC single point with band energies (5 atoms, 108 k-points, with a search for the band edges over many further k-points): 4 s on 16 vCPUs (Intel Xeon).", "HSE06+SOC single point (5 atoms, 128 k-points): 34 s on 16 vCPUs (AMD EPYC).", "HSE06+SOC single point with band energies (5 atoms, 128 k-points, bands at 2 k-points): 64 s on 16 vCPUs (AMD EPYC).", "Together these used 32 vCPU-minutes."]}}